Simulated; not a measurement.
{"material": "amorphous Ta₈₂Zr₁₀Si₈ oxide", "nominal_atomic_percent": {"O": 70.67, "Si": 2.35, "Ta": 24.05, "Zr": 2.93}, "how_its_cells_were_made": "The learned potential PET-MAD-S 1.6 cooled 6 melts of about 100 atoms (starting temperature 4200 to 4500 K) at 92 to 99 K/ps, with its pressure corrected to DFT's, to 45% of their starting temperature, and then to 300 K in a few ps. VASP, in r²SCAN+rVV10 without spin, then relaxed each glass's atoms and volume at 0 K. Springs kept the hot anions from pairing. So fast a quench leaves more disorder than a real glass has, and the composition may really crystallise or unmix.", "cell": "Number 3 of 6. One cell's values scatter about the glass's.", "atoms_in_the_cell": {"O": 70, "Si": 2, "Ta": 24, "Zr": 3}, "structure": {"method": "A learned potential's quench, last relaxed in r²SCAN+rVV10 by our DFT code.", "cubic_cell_side_angstrom": 11.061, "positions_angstrom": {"O": [[10.67, 4.27, 2.67], [7.31, 8.67, 4.25], [0.36, 11.05, 1.16], [6.01, 2.17, 7.04], [5.29, 6.64, 3.8], [0.5, 5.08, 6.79], [7.46, 0.33, 5.42], [1.73, 7.36, 8.07], [3.27, 3.97, 6.15], [7.02, 7.13, 7.46], [2.74, 9.97, 1.82], [1.41, 2.46, 7.16], [1.83, 5.21, 4.35], [3.51, 4.9, 8.8], [1.77, 10.87, 4.27], [8.74, 10.76, 9.84], [5.76, 2.78, 1.94], [1.55, 2.45, 1.65], [3.91, 9.23, 7.64], [9.52, 6.67, 8.28], [10.98, 1.07, 8.92], [8.8, 3.98, 9.31], [9.59, 6.86, 3.16], [3.72, 2.28, 8.43], [0.16, 8.99, 3.31], [5.11, 0.46, 0.0], [2.45, 0.81, 10.52], [1.55, 8.98, 6.15], [6.22, 11.05, 8.41], [2.49, 9.19, 10.02], [5.05, 7.21, 9.19], [6.15, 9.18, 6.4], [1.59, 3.25, 9.92], [6.21, 4.37, 8.44], [6.45, 9.09, 10.49], [7.92, 2.82, 4.85], [7.41, 6.31, 10.19], [3.84, 3.68, 0.31], [8.19, 4.28, 6.96], [3.72, 1.06, 2.45], [9.52, 0.84, 3.4], [8.27, 4.11, 0.81], [9.89, 8.52, 5.5], [1.75, 5.13, 1.22], [3.77, 4.3, 2.87], [6.92, 7.65, 1.73], [1.74, 2.7, 4.17], [8.22, 6.36, 5.48], [10.4, 0.04, 6.02], [8.76, 1.47, 7.38], [0.76, 5.58, 9.83], [9.79, 6.5, 0.73], [10.49, 2.83, 5.4], [5.6, 5.35, 1.14], [2.2, 0.08, 7.87], [7.38, 0.44, 1.07], [4.17, 6.6, 6.41], [5.57, 10.42, 2.88], [0.05, 9.51, 8.44], [4.49, 0.27, 5.36], [9.6, 2.02, 0.23], [7.71, 4.96, 3.25], [1.03, 7.85, 1.09], [5.65, 4.53, 5.49], [4.53, 8.25, 1.41], [3.97, 8.83, 4.04], [8.52, 9.57, 7.35], [9.23, 9.42, 1.34], [3.34, 6.65, 10.97], [7.36, 2.16, 9.9]], "Si": [[4.78, 4.06, 1.58], [8.56, 3.07, 10.69]], "Ta": [[9.73, 10.75, 8.21], [1.55, 4.04, 2.72], [6.0, 0.07, 6.47], [5.08, 7.78, 7.48], [9.22, 1.47, 5.14], [2.73, 8.35, 0.59], [2.05, 0.7, 1.21], [7.53, 2.76, 8.01], [7.87, 5.75, 8.56], [5.6, 0.9, 1.71], [10.32, 8.04, 1.88], [1.22, 3.58, 5.74], [7.45, 4.66, 5.07], [9.2, 5.28, 2.06], [3.56, 10.58, 3.81], [0.31, 9.7, 5.04], [2.51, 4.8, 10.52], [6.8, 10.8, 10.19], [1.7, 1.66, 8.88], [4.44, 3.74, 7.68], [2.05, 9.32, 8.09], [5.82, 8.28, 3.06], [8.08, 8.22, 5.91], [0.31, 6.24, 8.21]], "Zr": [[3.92, 5.46, 4.71], [9.49, 0.38, 1.4], [5.7, 7.05, 0.11]]}}, "density": {"method": "The volume that VASP's r²SCAN+rVV10 gave after the learned potential's quench.", "known_error": "It was 4% from the measured density (root mean square) in 45 oxide glasses and dense films.", "g_per_cm3": 7.11}, "thermal_conductivity": {"method": "Calculated by the harmonic theory of Allen and Feldman, in r²SCAN+rVV10 without spin, by our plane-wave PAW DFT code. That relaxed the cell's atoms again at its volume, to 0.003 eV/Å, and found its force constants by perturbation theory, at 500 eV and Γ. They were interpolated to 4×4×4 wavevectors, with the long-ranged forces of the Born charges. A mode's diffusivity sums its couplings to the others by the heat flux, and we gave that sum's delta function a Gaussian's standard deviation of 1.1 meV, which is four spacings of the lower half of the modes. The modes have Bose–Einstein statistics, and the structure is frozen at every temperature. Anharmonicity, the long free paths of sound waves, any electrons' heat and a film's interfaces are left out.", "known_error": "It usually reads low, and it failed its check on films. For about 55 bulk oxide glasses at room temperature, it gave a median 0.8 of the measured value, and 0.65 to 1.1 for eight in ten. About a quarter of those were measured as diffusivities, which we multiplied by our own heat capacities. For 19 oxide and nitride films the median was 0.8 too, but that range was 0.5 to 1.6, and it predicted the changes between one laboratory's films no better than assuming none. In–Zn and In–Ga–Zn oxides read 0.45 to 0.75, and no oxide of Hf or Zr could be checked. Other temperatures are nearly unchecked, and the cold values can be much lower still, as Si₃N₄'s was at 100 K.", "at_300_k_w_per_m_k": 0.684, "along_x_y_and_z_at_300_k_w_per_m_k": [0.673, 0.697, 0.683], "by_temperature_w_per_m_k": {"100 K": 0.368, "150 K": 0.489, "200 K": 0.574, "250 K": 0.637, "300 K": 0.684, "400 K": 0.748, "500 K": 0.787, "600 K": 0.811}}, "dielectric_response": {"method": "Perturbation theory in r²SCAN+rVV10 by our DFT code, on a shifted 2×2×2 mesh, with the ions' part from the harmonic modes at Γ. One soft mode can dominate that part in a cell.", "known_error": "These weren't themselves checked against measurements. In 356 oxide cells both constants were a median 2% above those of a method in VASP, whose static constant erred by about 25% against measured oxides. That one was 1.6 to 1.8 times too high for five of nine films with much La or Zr, and only 0.4 to 0.6 of the four highest measured constants, those of Nb₂O₅, SrTa₂O₆, LaLuO₃ and a bismuth borate.", "electronic_dielectric_constant": 4.22, "static_dielectric_constant": 19.3, "mean_born_charges_e": {"O": -2.47, "Si": 3.89, "Ta": 6.14, "Zr": 5.81}}, "run_times": ["r²SCAN+rVV10 relaxation, perturbation theory with a field and Allen–Feldman sums in our DFT code (99 atoms): 532 s on 16 vCPUs (AMD EPYC)."]}